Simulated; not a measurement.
{"film": "amorphous In–Ga–Zn oxide (In:Ga:Zn = 3:1:2)", "defect": "an oxygen vacancy", "method": "Plane-wave PAW DFT in VASP 6.6.1, with the potentials In_d, Ga_d_GW, Zn, O and H, at 450 eV, in a periodic amorphous cell of about 72 metal atoms, made self-consistent at the one k-point (¼, ¼, ¼). Each run begins with a rough one in PBEsol, which in a charged cell gives a BRMIX warning, as it starts from neutral atoms. Every run is a single point at a structure that r²SCAN relaxed in our DFT code, in a cell that a learned potential had quenched. A defect's structure is a minimum from a search about one site. It needn't be the lowest there, nor its charge the stable one. The cell has one defect for about 100 O, and a uniform background cancels any charge. Its O are matched to the perfect film's by the least movement, which also names any vacant site, and a distance from the defect is from the nearest of that site and its H. The O K edge is the absorption of X-rays by one O's 1s electron, in the dipole approximation, as the mean of three polarisations. The cell is made self-consistent, without spin, with a whole 1s electron or half of one taken from that O and from the cell, in the meta-GGA r²SCAN or LAK. With that density held, the empty levels are found at four special k-points. A line's energy is its level, plus the cost in total energy of the whole hole in the same functional, plus one constant for each method, which puts crystalline ZnO's highest peak at 537.6 eV, the median of seven published spectra, which span 1.1 eV. Lines are Gaussians, 1 eV wide at half height, and there are no vibrations or excitations of a second electron. Everything is for 528 to 548 eV. The edge is where the cross-section first reaches 0.25 Mb, the mean energy is weighted by it, and a peak is a maximum that stands out by 3% of the highest. An initial-state shift is the depth of r²SCAN's 1s level with no hole, less the mean in the perfect cell. For that, the levels of the half of the atoms that lie furthest from the defect are aligned with the perfect cell's. The O is the hydroxyl's, or at a vacancy the one within 4 Å whose level the vacancy changes most, up or down. It's compared with the O at the same site of the perfect film. A film's spectrum would be the mean over all its O. In, Ga and Zn count as bonded to O within 2.65, 2.35 and 2.5 Å, and to H within 2.45, 2.2 and 2.25, and H to O within 1.3.", "film's_making": "The film is modelled by 7 cubic, periodic and stoichiometric cells of 168 atoms, with no surface and no hydrogen of their own. A learned potential cooled each from a melt, at 10 K/ps from 1,900 to 700 K, at no pressure. 1 more of this film's cells was dropped for beginning to crystallise. r²SCAN relaxed the cells to zero pressure, though a cube keeps a shear stress of about 1 GPa, and aged them: it put a vacancy (neutral, and +2) or a proton at each O, or a hydride beside each metal atom, relaxed, undid that and relaxed again, and kept any form that was over 0.04 eV lower with no O–O or metal–metal bond. A wider search can still find lower ones. A sputtered or ALD film isn't made so, and its structure may differ.", "known_errors": "At three sites in r²SCAN with a whole hole, a 3×3×3 mesh in place of the four k-points changed the cross-section by 1% on average, and moved the edge and peaks by at most 0.1 eV, though a faint peak can come or go. No larger cell was tried, and no second code has repeated a spectrum.", "lab_check": "Six measured peaks of crystalline β-Ga₂O₃, In₂O₃ and Mg(OH)₂ were compared with our nearest ones. On the scale that we had fixed beforehand, from the highest peaks of ZnO and MgO, r²SCAN's with a whole hole were 1.0 eV off on average, or 30% of the peaks' spacing, which misses our bar of 15%. That matched different peaks of MgO, so after seeing the spectra we set the scale here on ZnO alone. On it the miss is 0.5 eV (15%) with a whole hole in either functional, which is no fresh test. Half a hole does as well on the oxides, but gives no separate first peak in the hydroxide. The heights weren't checked, and we found no measured spectrum of a film like these or of a defect.", "series": "O K edges: oxygen vacancies in amorphous In–Ga–Zn oxide (In:Ga:Zn = 3:1:2)", "cell": {"name": "cell 1, site 101", "atoms_with_no_defect": "In36 Ga12 Zn24 O96", "side_Å": 12.97, "film's_density_g/cm³": 6.19}, "charge": "0", "metals_about_the_vacant_site_in_the_perfect_film": "In2Ga", "atoms_within_4_Å_of_the_defect_or_described_below,_by_their_numbers_in_this_cell,_xyz_in_Å": "the vacant site: 0.00 0.00 0.00; In 19: -1.19 -0.82 -0.83; In 11: -0.46 0.27 1.82; Ga 36: 1.62 1.57 -0.40; O 94: 1.37 1.33 1.39; O 122: 2.24 0.35 -1.59; O 112: -1.87 0.91 -1.85; O 152: -1.32 2.31 1.25; O 147: -0.20 -1.36 -2.80; O 151: 0.52 2.95 -1.05; In 8: -1.65 2.73 -0.80; O 137: -1.34 -2.97 -0.76; O 97: 0.55 -1.02 3.30; O 105: 1.48 -2.94 1.18; O 101: -3.33 -1.30 0.12; O 103: -2.44 0.03 2.66; In 12: 1.39 -0.17 -3.42; In 10: 0.47 3.12 2.38; Zn 62: -3.01 -1.72 1.94; O 156: -0.19 1.62 3.64; In 7: -0.36 -3.90 0.82", "about_this_form": ["In r²SCAN this form's highest filled level lies over the conduction edge or within 0.3 eV of it, so in a larger cell the band may take its electrons."], "O": "atom 101", "is": "the most changed O within 4 Å", "neighbours_(and_how_many_O_each_metal_has)": "Zn at 1.89 Å (4 O), Zn at 1.99 Å (5 O), In at 2.15 Å (5 O), In at 2.39 Å (4 O)", "from_the_defect_Å": 3.57, "in_the_perfect_film": "Zn at 1.90 Å (4 O), Zn at 2.03 Å (5 O), In at 2.19 Å (5 O), In at 2.29 Å (5 O)", "moved_from_there_Å": 0.09, "initial-state_shift_in_r²SCAN_eV": -0.33, "of_which_the_change_from_the_perfect_film_eV": -0.24, "absorption_in_the_perfect_film": {"cross-section_in_Mb_at_every_0.5_eV_from_528_eV": {"r²SCAN, whole hole": "0.00 0.00 0.00 0.00 0.02 0.06 0.13 0.24 0.45 0.79 1.04 1.06 0.89 0.74 0.71 0.69 0.62 0.54 0.49 0.51 0.60 0.64 0.60 0.57 0.55 0.55 0.55 0.51 0.49 0.49 0.47 0.42 0.38 0.37 0.34 0.33 0.37 0.41 0.41 0.39 0.38", "r²SCAN, half a hole": "0.00 0.00 0.00 0.01 0.04 0.10 0.17 0.28 0.45 0.71 1.04 1.12 0.99 0.95 0.88 0.82 0.74 0.64 0.60 0.66 0.73 0.72 0.70 0.67 0.67 0.67 0.65 0.63 0.61 0.60 0.56 0.50 0.48 0.44 0.40 0.41 0.45 0.46 0.44 0.42 0.44", "LAK, whole hole": "0.00 0.00 0.00 0.00 0.02 0.07 0.14 0.26 0.51 0.85 1.02 0.95 0.79 0.70 0.70 0.68 0.61 0.53 0.48 0.50 0.59 0.62 0.57 0.54 0.51 0.51 0.52 0.49 0.47 0.48 0.47 0.41 0.38 0.37 0.34 0.33 0.36 0.39 0.40 0.38 0.38"}, "peaks_in_eV_(and_Mb)": {"r²SCAN, whole hole": "533.2 (1.08), 538.4 (0.64), 546.8 (0.42)", "r²SCAN, half a hole": "533.3 (1.14), 538.1 (0.73), 546.4 (0.46)", "LAK, whole hole": "533.0 (1.03), 538.3 (0.62)"}, "edge_eV": {"r²SCAN, whole hole": 531.54, "r²SCAN, half a hole": 531.37, "LAK, whole hole": 531.46}, "mean_energy_eV": {"r²SCAN, whole hole": 538.5, "r²SCAN, half a hole": 538.59, "LAK, whole hole": 538.45}}, "absorption_with_the_defect": {"cross-section_in_Mb_at_every_0.5_eV_from_528_eV": {"r²SCAN, whole hole": "0.00 0.00 0.00 0.00 0.03 0.08 0.17 0.26 0.34 0.50 0.83 1.15 1.12 0.91 0.74 0.66 0.65 0.61 0.54 0.51 0.56 0.55 0.51 0.49 0.52 0.56 0.56 0.54 0.52 0.52 0.50 0.42 0.37 0.36 0.36 0.35 0.38 0.41 0.40 0.40 0.39", "r²SCAN, half a hole": "0.00 0.00 0.01 0.03 0.07 0.13 0.20 0.26 0.35 0.52 0.84 1.16 1.23 1.05 0.88 0.84 0.82 0.76 0.64 0.63 0.66 0.65 0.60 0.60 0.66 0.67 0.66 0.64 0.63 0.64 0.58 0.50 0.46 0.44 0.41 0.42 0.45 0.45 0.45 0.45 0.40", "LAK, whole hole": "0.00 0.00 0.00 0.01 0.04 0.10 0.19 0.26 0.35 0.57 0.93 1.12 0.99 0.82 0.69 0.64 0.64 0.59 0.51 0.49 0.54 0.53 0.50 0.47 0.49 0.52 0.52 0.50 0.50 0.51 0.49 0.41 0.36 0.35 0.35 0.34 0.38 0.39 0.39 0.40 0.38"}, "peaks_in_eV_(and_Mb)": {"r²SCAN, whole hole": "533.7 (1.18), 538.2 (0.56), 540.6 (0.57)", "r²SCAN, half a hole": "533.8 (1.24), 538.1 (0.66), 540.4 (0.67), 547.2 (0.45)", "LAK, whole hole": "533.5 (1.12), 538.2 (0.55), 540.6 (0.53)"}, "edge_eV": {"r²SCAN, whole hole": 531.41, "r²SCAN, half a hole": 531.38, "LAK, whole hole": 531.4}, "mean_energy_eV": {"r²SCAN, whole hole": 538.54, "r²SCAN, half a hole": 538.62, "LAK, whole hole": 538.49}}, "change_from_the_perfect_film_eV": {"edge": {"r²SCAN, whole hole": -0.13, "r²SCAN, half a hole": 0.01, "LAK, whole hole": -0.05}, "mean energy": {"r²SCAN, whole hole": 0.05, "r²SCAN, half a hole": 0.02, "LAK, whole hole": 0.05}}, "run_times": ["r²SCAN ground state, with core levels and field gradients, in VASP, 2 runs (167 to 168 atoms): 529 to 566 s each on 16 vCPUs (AMD EPYC, Intel Xeon).", "r²SCAN single point with a core hole, and its absorption at that density, in VASP, 2 runs (167 to 168 atoms): 2,108 to 2,216 s each on 16 vCPUs (AMD EPYC).", "r²SCAN single point with half a core hole, and its absorption at that density, in VASP, 2 runs (167 to 168 atoms): 2,160 to 2,737 s each on 16 vCPUs (AMD EPYC).", "LAK single point with a core hole, and its absorption at that density, in VASP, 2 runs (167 to 168 atoms): 2,164 to 2,519 s each on 16 vCPUs (AMD EPYC, Intel Xeon).", "LAK ground state, with core levels and field gradients, in VASP, 2 runs (167 to 168 atoms): 781 to 1,017 s each on 16 vCPUs (AMD EPYC, Intel Xeon)."]}